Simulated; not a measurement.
{"formula": "Ba4SiI4", "space_group": "C2/m", "property": "refractive index and optical absorption", "method": {"name": "r²SCAN+rVV10 by independent particles, moved to HSE06's gap, without excitons, local fields, phonons or spin–orbit coupling", "program": "dft", "known_error": "In our tests on 54 crystals with direct gaps over 1.2 eV, it missed the refractive index measured below the gap by 3% on average, while Abbe numbers were about a quarter too high, and absorption near the edge was often only half the measured."}, "notes": ["If p, d or f levels of I form a band edge, spin–orbit coupling mixes them, which can brighten a weak or forbidden transition, though not one that parity forbids, and can shrink the spread between polarisations.", "Coordinates of k are in the reciprocal axes of the conventional cell."], "caution": "The crystal's structure or ground state is in some doubt; see the notes after the results.", "structure": {"cell": {"a": 16.61, "b": 4.934, "c": 11.663, "beta": 118.39}, "sites": [["Ba", "4i", 0.1801, 0, 0.2778], ["Ba", "4i", 0.4177, 0, 0.1007], ["Si", "2a", 0, 0, 0], ["I", "4i", 0.2021, 0, 0.8029], ["I", "4i", 0.3916, 0, 0.5779]], "relaxed_in": "r²SCAN+rVV10", "starting_structure": "a calculated one from the Alexandria database"}, "values": {"refractive_index_at_long_wavelengths": 2.48, "electronic_permittivity": 6.17, "refractive_index_at_589_nm": 2.08, "refractive_index_at_589_nm_by_polarisation": {"nearly perpendicular to the bc plane": 1.96, "along b": 2.09, "at 5° from c": 2.18}, "birefringence_at_long_wavelengths": 0.139, "birefringence_at_589_nm": 0.221, "abbe_number": null, "onset_of_direct_absorption_at_1_per_μm_eV": 0.85, "onset_above_band_gap_eV": 0.07, "onset_of_direct_absorption_at_10_per_μm_eV": 1.51, "direct_absorption_at_589_nm_per_μm": 14, "efficiency_of_an_ideal_solar_cell_0.5_μm_thick_by_direct_absorption_percent": 23.9}, "ground_state": {"method": "r²SCAN+rVV10", "program": "dft", "energy_above_hull_meV_per_atom": 18, "magnetic_order": "none"}, "notes_on_the_results": {"notes": ["Every transition is moved up by 0.31 eV, which makes the least direct gap 0.81 eV, as in HSE06. The band gap in HSE06 is 0.78 eV, and without phonons nothing is absorbed between the two.", "The transition across r²SCAN+rVV10's least direct gap, at the zone-boundary point k = (1, 0, 0), is weak: its Kane energy 2|p|²/m is 0.21 eV, as a mean over polarisations. The first transition at that point whose mean Kane energy is 1 eV or more lies 2.96 eV higher.", "Some polarisation reaches 1 per μm at 0.81 eV, and at 1.17 eV all of them do, a spread of 0.35 eV. The first polarisation lies along b and the last at 28° from a, 90° apart.", "Up to 8 eV, the mean ε₂, smoothed by 0.1 eV, has peaks of 4.2 at 1.7 eV, 2.8 at 3.1 eV and 5.6 at 7.1 eV.", "Light of 589 nm lies above the direct gap, so the index there is the real part of a complex one, which we haven't tested and which can change fast with the wavelength. The mean index doesn't rise from 656 nm to 486, where it is 2.21 and 2.17, so it has no Abbe number.", "Sunlight (AM1.5G) offers 55.8 mA/cm² above the band gap of 0.78 eV, of which a film 500 nm thick on a mirror, with no reflection at its front, absorbs 52.3. With only the radiative loss of a perfect absorber with that gap, a film's efficiency would be 23.9%.", "The onsets share the error of HSE06's gap. In our tests on 27 semiconductors to which it gave under 1 eV, HSE06 missed the measured gap by 0.2 eV on average.", "The remaining notes are on the crystal's structure and ground state.", "In r²SCAN+rVV10, a gap as narrow as this crystal's is often half the real one, or less."]}, "run_times": {"this_property": ["HSE06 single point with band energies (9 atoms, 54 k-points, bands at 5 k-points): 50 s on 32 vCPUs (Intel Xeon).", "r²SCAN+rVV10 single point with independent-particle optics (9 atoms, 108 k-points, 145 bands, k·p interpolation between the k-points): 49 s on 16 vCPUs (Intel Xeon).", "r²SCAN+rVV10 single point with independent-particle optics (9 atoms, 108 k-points, 1 k-point for the optics, 38 empty bands): 23 s on 16 vCPUs (Intel Xeon).", "Together these used 46 vCPU-minutes."]}}